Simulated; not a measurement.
{"formula": "Mn2SiO4", "space_group": "Pnma", "property": "sound speeds, the Debye temperature, and rough estimates of the thermal conductivity", "method": {"name": "Christoffel's equation for sound, starting from the crystal as relaxed in PBEsol", "program": "dft", "run_in": "PBEsol", "by_quantity": ["Debye temperature, longitudinal speed of sound, transverse speed of sound: PBEsol, from the elastic constants"], "in_general": "The elastic constants, from strained cells in the ground state's own method, give the speeds and the Debye temperature. Cahill's model gives the conductivity of a glass, and Slack's formula a rough one for the crystal, with no scattering calculated and the anharmonicity guessed from Poisson's ratio. In our test on 51 measured crystals, with r²SCAN's elastic constants, Slack's was typically off by a factor of 2.6, either way. The ground state's own program gives the stresses. Our own scripts fit the elastic constants to them, and apply the published formulas."}, "structure": {"cell": {"a": 10.439, "b": 6.209, "c": 4.876}, "sites": [["Mn", "4a", 0, 0, 0], ["Mn", "4c", 0.2171, 0.25, 0.4814], ["Si", "4c", 0.4029, 0.25, 0.9261], ["O", "4c", 0.0495, 0.25, 0.7121], ["O", "4c", 0.4055, 0.25, 0.2601], ["O", "8d", 0.165, 0.5379, 0.2832]], "relaxed_in": "PBEsol", "starting_structure": "a measured one from the Crystallography Open Database"}, "values": {"longitudinal_sound_speed_of_a_polycrystal_in_km/s": 6.56, "shear_sound_speed_of_a_polycrystal_in_km/s": 3.17, "Debye_mean_of_the_sound_speeds_in_km/s": 3.53, "highest_sound_speed_in_any_direction_in_km/s": 7.54, "lowest_sound_speed_in_any_direction_in_km/s": 2.64, "acoustic_impedance_of_a_polycrystal_in_MRayl": 27.8, "Debye_temperature_from_the_elastic_constants_in_K": 469, "least_lattice_thermal_conductivity_at_300_K_by_Cahill's_model_in_W/(m_K)": 1.18, "lattice_thermal_conductivity_at_300_K_by_Slack's_formula_in_W/(m_K)": 1.6}, "notes_on_the_results": {"notes": ["Sound, from the elastic constants by the DFT code's PBEsol: in a polycrystal 6.56 km/s lengthwise and 3.17 in shear, from a bulk modulus of 125 GPa, a shear modulus of 42.7 GPa and a density of 4.24 g/cm³. Its acoustic impedance is 27.8 MRayl.", "The three waves' speeds in km/s are 6.01, 3.21 and 2.64 along a; 6.96, 3.06 and 2.64 along b; 7.54, 3.21 and 3.06 along c. Over all directions they range from 2.64 to 7.54.", "Debye temperature: 469 K, from a mean speed of 3.53 km/s, which is over the single crystal's directions and weights the slowest waves most.", "Cahill's model gives 1.18 W/(m K) at 300 K for the conductivity that its lattice would have as a glass, which is roughly the least that it could have.", "Slack's formula gives 1.6 W/(m K) at 300 K, for 28 atoms in the primitive cell and a Grüneisen parameter of 2.11, which is only guessed from Poisson's ratio, 0.35. No scattering of phonons was calculated."]}, "run_times": {"this_calculation": ["PBEsol relaxation in a fixed cell for the elastic constants, 7 runs (28 atoms, 72 k-points, spin-polarised): from 12 s (1 step) to 3.6 min (6 steps) on 16 vCPUs, summing to 12 min."]}}